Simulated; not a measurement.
{"property": "capture of carriers at a defect's level", "host": "tetragonal SrTiO₃", "formula": "SrTiO3", "space_group": "I4/mcm", "defect": "Re on a site of Ti", "symbol": "Re_Ti", "level": "(+3/+2)", "series": ["Capture at the levels of Re_Ti in tetragonal SrTiO₃", "Capture at the (+3/+2) level of Re_Ti in tetragonal SrTiO₃, alone and with a neighbouring defect", "Capture at the (+3/+2) level of defects on a site of Ti in tetragonal SrTiO₃", "Capture at the (+3/+2) level of Re on a cation's site, in several hosts"], "method": "Every value is calculated by DFT, and not measured, in our plane-wave PAW DFT code. Each is under its method's name: the screened hybrid HSE06; DD-r²SCAN, which is r²SCAN with a share of 1/ε∞ = 0.177 of unscreened exact exchange; the middle-range hybrid HISS; or plain r²SCAN, whose gap is too narrow. The cell has 130 sites, on r²SCAN's lattice, with one mean-value k-point and smooth cutoffs centred on 510 eV (HSE06 and HISS) and 540 eV (DD-r²SCAN and r²SCAN). Each charge's start came from a search of many sites, shapes and spins in r²SCAN and HSE06. HSE06 relaxed those starts. To find two states that a downhill path joins, one charge's structure is then given the other charge and relaxed. Each method relaxed both states at those spins, and followed each along the line through the minima, with closed shells kept unpolarised. Lower electronic states were searched for at both minima's structures, and not at the other points. The points take a looser SCF tolerance than the default, which moved a test's energy by under 0.2 meV. Where the carrier leaves its orbital on the defect, the difference of the two curves is extended as a straight line. Levels have Kumagai and Oba's correction (Phys. Rev. B 89, 195205), and count from that method's own band edges. The ions beyond the cell are added, as a second vibration that a point charge displaces, to the relaxation energies, Huang–Rhys factors, light, barriers and cross-sections. Cross-sections follow Alkauskas, Yan and Van de Walle (Phys. Rev. B 90, 075202), on each method's anharmonic curves. All take HSE06's electron–phonon coupling with the bands within 26 meV of the edge, uncorrected for the cell's charge, and a point charge's Sommerfeld factor at HSE06's harmonic mean mass. That analysis is by our own code. There is no spin–orbit coupling, dispersion term, vibrational entropy or narrowing of the gap by vibrations.", "lab_check": {"result": "This kind missed most of the marks that were set before it was compared with measurements. Only its levels passed. The figures are HSE06's, mostly for Si, Ge and GaN, and no gate oxide or silicon nitride was checked.", "levels": "Passed in HSE06 and DD-r²SCAN, and missed in the other two. 55 of 57 were found, and missed by 0.13 eV on average (10% of the gap), and by up to 0.67. DD-r²SCAN's missed by 0.13, HISS's by 0.18 and r²SCAN's by 0.28. Differences within a host missed by 0.14 eV, which is 90% of their mean size, though those over 0.2 eV had the right sign in 93% of pairs. The only three in oxides (Ga₂O₃ and ZnO) were all about 0.4 eV too shallow (34 to 71% of their depth). HSE06's gaps of GaN and AlN are 8% too narrow, and the other hybrids' 5 to 16% too wide. Oxides' gaps may be further off.", "relaxation_energies": "Missed. 20 were too large by 0.17 eV on average (53% of the measured mean), as an offset and not a factor, and the other hybrids' were larger still. In GaN about 0.07 eV of that comes from how the measured ones are defined. Changes within a host were good to 28%, and those over 0.1 eV had the right sign in 96% of pairs. Ten phonon energies were 37% too low, largely as they leave out the ions beyond the cell.", "light": "Missed. All 16 energies were too low, by 0.45 eV on average (17%; DD-r²SCAN's missed by 12% and HISS's by 11%) and by up to 1.3 in ZnO, though changes over 0.2 eV within a host all had the right sign. Ten widths in GaN were within 11% on average, but their order was unreliable.", "cross_sections": "Missed badly. 30 of 44 got a value. The 16 that release under three times their relaxation energy were off by a median factor of 10, and by up to 10⁵. The other 14 were off by a median factor of about 6,000, and by up to 10¹⁰ or more, nearly all too low, as were all 7 at attractive centres.", "barriers": "Missed. The cross-sections' own had a value for only 11, which missed by 0.02 eV on average, or as much as their size. Of the 16 classical barriers on the curves, 8 were under 0.1 eV, and the rest were 0.12 to 2.3 eV. So a high barrier or a small cross-section here doesn't show that the real capture is slow."}, "known_error": "A random sample, of 69 levels of 25 defects, was repeated in HSE06 in a cell about twice as large, at one k-point. In gaps over 2 eV the levels moved by 0.3% of the gap on average, the relaxation energies by 1.5% of their mean and the barriers by 5% of theirs. In narrower gaps those were 1.3%, 7% and 27%, the last mostly in a few cases. Cross-sections typically moved under twofold, but at worst by over 10⁵ (in Ge). By the later, fuller set of those repeats, about one in nine distances between the minima, and one in seven Huang–Rhys factors, moved by 10% or more. Searching 26 crossings in all coordinates changed their barriers by about 20% of their mean, and lowered 5 by over 0.1 eV. In a small cell, VASP's HSE06 repeated 172 sums of the two relaxation energies to 0.3% of their mean in the wider gaps, and to 0.5% in the narrower. In one more it ended in another electronic state, and was 55% higher. A barrier that rests on an extended curve is rough. Searching 47 defects again, with three times the random moves, found a state that was over 0.1 eV lower at 5 of their 154 stable charges (3%), all in oxides.", "definitions": "Q is the mass-weighted distance along the straight line from the higher charge's minimum (x = 0) to the lower's (x = 1). A charge's relaxation energy is its energy at the other's structure above its own minimum. Its phonon energy is from the cell's curvature along Q about that minimum, and its Huang–Rhys factor counts the phonons in its relaxation. A barrier on the curves is the least classical energy at which the two states meet, with the carrier at its band's edge. Tunnelling or a crossing off the line can make a real activation energy far lower, and a repulsive centre's field adds to it. Marcus's is (released − λ)²/4λ, for the mean relaxation energy λ, where the two are within twofold. A capture is inverted if it releases more than the final charge's relaxation energy. Light's energies are vertical ones, between the level and that band's edge. They're given where they lie in the gap and both charges keep the carrier on the defect, and don't show that it glows. A width is at half height, for a Gaussian. It takes one vibration along the line for all those in the cell, and so is narrower than they would give wherever soft and stiff ones both take part. A cross-section is for direct capture by many phonons alone, into one final structure, and is the coefficient over √(3kT/m), with the density-of-states mass. It leaves out capture through excited or hydrogen-like states, other vibrations, Auger capture and light, so a real one can be far larger. The carrier is taken to be in its band, though many oxides trap holes by themselves. A host's atom between the sites, with an empty site beside it, has sometimes just swung aside by about 1 Å, with its bonds whole. A small v is a vacancy.", "notes_with_values_in_HSE06_unless_they_name_another_method": ["This host has a very soft polar vibration, so its values depend more than most on the cell and the lattice.", "Some of these results are doubtful; see the notes after them."], "band_gap_eV": {"HSE06": 3.35, "DD-r²SCAN": 3.75, "HISS": 4.06, "r²SCAN": 2.3}, "level_above_valence_band_eV": {"HSE06": 2.09, "DD-r²SCAN": 2.21, "HISS": 2.26, "r²SCAN": 1.61}, "distance_between_the_minima_u½Å": {"HSE06": 1.72, "DD-r²SCAN": 1.64, "HISS": 1.63, "r²SCAN": 1.57}, "longest_move_of_an_atom_Å": {"HSE06": 0.09, "DD-r²SCAN": 0.09, "HISS": 0.09, "r²SCAN": 0.08}, "part_of_each_relaxation_energy_from_ions_beyond_the_cell_eV": 0.31, "states": [{"charge": 3, "net_spin_μB": 0, "structure_in_HSE06": "One Re lies on a 6-fold site of Ti, with 6 O at 1.85 to 1.86 Å.", "relaxation_energy_eV": {"HSE06": 0.96, "DD-r²SCAN": 0.96, "HISS": 1.05, "r²SCAN": 0.81}, "phonon_energy_meV": {"HSE06": 44, "DD-r²SCAN": 45, "HISS": 49, "r²SCAN": 41}, "Huang_Rhys_factor": {"HSE06": 18.0, "DD-r²SCAN": 18.0, "HISS": 18.0, "r²SCAN": 15.0}}, {"charge": 2, "net_spin_μB": 1, "structure_in_HSE06": "One Re lies on a 6-fold site of Ti, with 6 O at 1.83 to 1.95 Å.", "relaxation_energy_eV": {"HSE06": 0.94, "DD-r²SCAN": 0.93, "HISS": 1.05, "r²SCAN": 0.72}, "phonon_energy_meV": {"HSE06": 43, "DD-r²SCAN": 45, "HISS": 48, "r²SCAN": 41}, "Huang_Rhys_factor": {"HSE06": 18.0, "DD-r²SCAN": 17.0, "HISS": 19.0, "r²SCAN": 13.0}}], "electron_capture": {"reaction": "Re_Ti(+3) + e⁻ → Re_Ti(+2)", "centre": "attractive", "energy_released_eV": {"HSE06": 1.27, "DD-r²SCAN": 1.55, "HISS": 1.8, "r²SCAN": 0.69}, "barrier_rests_on_an_extended_curve_in": "HSE06, DD-r²SCAN, HISS and r²SCAN", "barrier_on_the_curves_eV": {"HSE06": 0.03, "r²SCAN": 0.0}, "Marcus's_barrier_eV": {"HSE06": 0.03, "DD-r²SCAN": 0.1, "HISS": 0.13, "r²SCAN": 0.0}, "emitted_light_eV": {"HSE06": 0.33, "DD-r²SCAN": 0.61, "HISS": 0.74}, "its_width_at_0_K_eV": {"HISS": 0.59}, "absorbed_light_that_frees_the_carrier_eV": {"HSE06": 2.23, "DD-r²SCAN": 2.5, "HISS": 2.85, "r²SCAN": 1.5}, "doubts_on_the_cross_section": "An attractive centre often captures much faster through its hydrogen-like states.", "direct_multiphonon_cross_section_at_300_K_cm²": {"HSE06": 8.2e-15, "DD-r²SCAN": 1.8e-15, "HISS": 7.4e-16, "r²SCAN": 1.3e-14}, "its_range_among_the_hybrids_in_decades": 1.0, "in_HSE06": {"coupling_eV_per_u½Å": 0.038, "coupling_taken_at": "Re_Ti(+2)", "Sommerfeld_factor_at_300_K": 1.7, "coefficient_at_300_K_cm³_per_s": 9.4e-08, "cross_section_cm²": {"150 K": 1.3e-14, "450 K": 6.6e-15}, "its_activation_energy_near_300_K_eV": -0.01}}, "hole_capture": {"reaction": "Re_Ti(+2) + h⁺ → Re_Ti(+3)", "centre": "repulsive", "energy_released_eV": {"HSE06": 2.09, "DD-r²SCAN": 2.21, "HISS": 2.26, "r²SCAN": 1.61}, "Marcus's_barrier_eV": {"HSE06": 0.34, "DD-r²SCAN": 0.42, "HISS": 0.35, "r²SCAN": 0.24}, "emitted_light_eV": {"HSE06": 1.13, "DD-r²SCAN": 1.25, "HISS": 1.21, "r²SCAN": 0.8}, "its_width_at_0_K_eV": {"HSE06": 0.56, "DD-r²SCAN": 0.56, "HISS": 0.59, "r²SCAN": 0.52}, "absorbed_light_that_frees_the_carrier_eV": {"HSE06": 3.02, "DD-r²SCAN": 3.14, "HISS": 3.31}, "doubts_on_the_cross_section": "With the coupling at Re_Ti(+3) instead, HSE06 gives 6.1e-19 cm², though that coupling may be another orbital's.", "direct_multiphonon_cross_section_at_300_K_cm²": {"HSE06": 3.8e-20, "DD-r²SCAN": 1.1e-20, "HISS": 2.6e-20, "r²SCAN": 4.7e-19}, "its_range_among_the_hybrids_in_decades": 0.5, "in_HSE06": {"coupling_eV_per_u½Å": 0.0078, "coupling_taken_at": "Re_Ti(+2)", "Sommerfeld_factor_at_300_K": 0.59, "coefficient_at_300_K_cm³_per_s": 2.5e-13, "cross_section_cm²": {"150 K": 1.4e-20, "450 K": 1.1e-19}, "its_activation_energy_near_300_K_eV": 0.06}}, "agreement_between_methods": {"the_level_lies": {"in the gap's upper half": "HSE06, DD-r²SCAN, HISS and r²SCAN"}, "the_lower_barrier_on_the_curves_is": {"the electron's": "HSE06, DD-r²SCAN, HISS and r²SCAN"}, "the_electron's_capture_is": {"inverted": "HSE06, DD-r²SCAN and HISS", "not inverted": "r²SCAN"}, "the_hole's_capture_is": {"inverted": "HSE06, DD-r²SCAN, HISS and r²SCAN"}, "range_of_λ_among_the_hybrids_as_percent_of_its_mean": 11}, "atoms_in_HSE06": {"orbital_that_takes_the_carrier": "By Löwdin's projections at x = 0.5 and one k-point, which can make like atoms differ, it has 50% on Re1 (mostly d), 9% on O1 (mostly p), 9% on O3 (mostly p), 8% on O4 (mostly p) and 8% on O6 (mostly p), and 2% on the half of the atoms that is furthest from the defect.", "bonds_and_near_distances_that_change_most_Å_from_+3_to_+2": ["Ti2–O6 2.156 → 2.003", "Ti1–O4 2.150 → 2.021", "Ti3–O3 2.176 → 2.070", "O1–Ti4 2.196 → 2.095", "O6–Re1 1.865 → 1.954", "O4–Re1 1.861 → 1.940"], "columns": "atom | place at x = 0, in Å from the defect's middle | move to x = 1, in Å | moments at x = 0 and 1, in μB | Bader charges likewise", "nearest_atoms": ["Re1 | 0.00 0.00 0.00 | 0.00 0.00 0.00 | 0.00 0.65 | 3.22 2.94", "O1 | 0.04 0.06 1.85 | -0.01 0.02 0.06 | 0.00 0.08 | -1.21 -1.27", "O2 | -1.26 -1.35 0.04 | 0.02 0.00 -0.01 | 0.00 -0.01 | -1.21 -1.22", "O3 | -1.34 1.27 -0.03 | -0.05 0.04 -0.02 | 0.00 0.07 | -1.21 -1.28", "O4 | 1.36 -1.26 0.01 | 0.06 -0.05 0.02 | 0.00 0.06 | -1.22 -1.29", "O5 | 1.28 1.35 -0.07 | -0.01 -0.02 -0.03 | 0.00 -0.01 | -1.22 -1.23", "O6 | -0.02 -0.06 -1.86 | 0.00 -0.03 -0.08 | 0.00 0.06 | -1.22 -1.30", "Sr1 | 2.79 0.00 -1.98 | -0.02 -0.02 0.01 | 0.00 0.00 | 1.65 1.65", "Sr2 | -0.02 -2.83 -1.97 | 0.01 0.03 0.01 | 0.00 0.00 | 1.65 1.65", "Sr3 | -0.03 2.83 -1.98 | -0.01 -0.02 0.02 | 0.00 0.00 | 1.65 1.65", "Sr4 | 2.79 -0.01 2.04 | -0.03 -0.01 -0.02 | 0.00 0.00 | 1.65 1.65", "Sr5 | -2.85 0.01 -1.98 | 0.02 0.01 0.03 | 0.00 0.00 | 1.65 1.65", "Sr6 | -0.02 2.83 2.02 | -0.02 -0.03 -0.01 | 0.00 0.00 | 1.65 1.65", "Ti1 | 2.80 -2.86 0.06 | -0.04 0.04 0.00 | 0.00 0.01 | 2.40 2.41", "Ti2 | -0.02 0.03 -4.02 | 0.00 0.01 0.07 | 0.00 0.01 | 2.41 2.42", "Ti3 | -2.87 2.82 0.00 | 0.03 -0.03 0.03 | 0.00 0.01 | 2.40 2.41", "Ti4 | -0.06 -0.02 4.04 | -0.01 0.00 -0.04 | 0.00 0.01 | 2.40 2.40"]}, "curves_in_HSE06": {"columns": "x | Q in u½Å | the cell's energy in eV above its own minimum, of Re_Ti(+3) | of Re_Ti(+2). Brackets mark a point that the curve leaves out, as one charge's electrons are changing their state there or before it, and a dash one that wasn't obtained.", "points": ["-1.84 | -3.16 | 2.623 | –", "-1.38 | -2.37 | 1.418 | –", "-0.93 | -1.59 | 0.613 | –", "-0.46 | -0.79 | 0.146 | (1.161)", "0.00 | 0.00 | 0.000 | (0.625)", "0.25 | 0.43 | 0.041 | 0.360", "0.50 | 0.86 | 0.164 | 0.161", "0.75 | 1.29 | 0.367 | 0.040", "1.00 | 1.72 | 0.648 | 0.000", "1.46 | 2.51 | 1.382 | 0.145", "1.94 | 3.34 | 2.434 | 0.612", "2.41 | 4.14 | 3.760 | 1.419", "2.88 | 4.94 | (5.258) | 2.627"]}, "host_crystal": {"primitive_cell_Å": ["-5.5178 0.0000 0.0000", "0.0000 -5.5178 0.0000", "2.7589 2.7589 3.9129"], "supercell_matrix": [[-2, 1, 0], [-1, -1, 1], [2, 1, 3]], "nearest_image_Å": 12.3, "means_over_directions_in_r²SCAN": {"optical_permittivity": 5.65, "static_permittivity": 335.0, "mean_longitudinal_optical_phonon_meV": 91}, "masses_of_one_band_and_valley_in_HSE06": {"electron": {"density_of_states": 1.0, "harmonic_mean": 0.59}, "hole": {"density_of_states": 3.2, "harmonic_mean": 1.2}}}, "notes_on_the_results": {"notes_with_values_in_HSE06_unless_they_name_another_method": ["In HSE06, DD-r²SCAN and r²SCAN the carrier changes its orbital on the defect between the minima. The curves keep to one orbital, so barriers beyond that change are less sure.", "In the search for starts, HSE06's perfect cell of this host gained energy by distorting, and a defect's two charges may take unequal parts of that gain."]}, "run_times": ["HSE06 relaxation and search for lower electronic states in our DFT code, 3 runs (130 atoms): 24 to 31 s each on one H100.", "HSE06 in our DFT code: both charges' relaxations, the points of both curves, and the searches for lower electronic states (130 atoms): 221 s on one H100.", "HSE06 relaxation of the perfect supercell, and band edges in the primitive cell, in our DFT code (130 atoms): 22 s on one H100.", "HSE06 electron–phonon couplings with the band edges in our DFT code (130 atoms): 130 s on one H100.", "DD-r²SCAN in our DFT code: both charges' relaxations, the points of both curves, and the searches for lower electronic states (130 atoms): 313 s on one H100.", "DD-r²SCAN relaxation of the perfect supercell, and band edges in the primitive cell, in our DFT code (130 atoms): 32 s on one H100.", "HISS in our DFT code: both charges' relaxations, the points of both curves, and the searches for lower electronic states (130 atoms): 330 s on one H100.", "HISS relaxation of the perfect supercell, and band edges in the primitive cell, in our DFT code (130 atoms): 38 s on one H100.", "r²SCAN in our DFT code: both charges' relaxations, the points of both curves, and the searches for lower electronic states (130 atoms): 784 s on 32 vCPUs (AMD EPYC 9755).", "r²SCAN relaxation of the perfect supercell, and band edges in the primitive cell, in our DFT code (130 atoms): 18 s on 32 vCPUs (Intel Xeon)."]}